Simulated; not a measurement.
{"formula": "CaLaY", "space_group": "P4/nmm", "property": "relaxed structure and formation energy", "method": {"name": "r²SCAN", "program": "dft", "known_error": "On alloys and other crystals with few anions or none in our tests, it missed measured formation enthalpies by 0.05 eV per atom and volumes by 1.5% on average. Its competing phases and elements may have used any of our builds. Put on one zero, their energies agreed within 0.13 meV per atom in nine of ten, but about one magnetic run in fifty ended in another state."}, "notes": ["A learned potential took the relaxation's first steps, and DFT finished it. No distortion of lower symmetry was looked for, except any that an order of spins or orbitals brings, so the crystal may be unstable against one.", "The hull is built from a list of measured and predicted phases of these elements, in the same method. Most of those were relaxed by a learned potential and then loosely by DFT, which in a few left the potential's cell as it was.", "In our tests the cohesive energies of 22 transition metals missed by 0.4 eV per atom on average, and a compound carries its elements' errors in proportion.", "The states at the Fermi level are averaged over about 0.1 eV.", "The formation energy is relative to fcc Ca, double hcp La and hcp Y (ferromagnetic in r²SCAN, unlike the real metal; the moments lower that metal by about 40 meV per Y atom).", "Our list of phases has no other structure of this formula, so none was compared.", "r²SCAN can give a metal moments that are too large, or that the real one lacks, and can choose the wrong order."], "caution": "Some of these results are doubtful; see the notes after them.", "values": {"formation_energy_eV_per_atom": 0.035, "energy_above_hull_meV_per_atom": 35, "cohesive_energy_eV_per_atom": 3.34, "band_gap_eV": 0.0, "states_at_fermi_level_per_eV_per_atom": 0.58, "unenhanced_sommerfeld_coefficient_mJ_per_K2_per_mol_of_atoms": 1.36, "density_g_per_cm3": 3.87, "volume_Å3_per_atom": 38.32, "magnetic_order": "antiferromagnetic", "kind_of_order_is_decided_in_this_method": true, "net_moment_μB_per_formula_unit": 0.0, "dimensions_of_bonding": 3, "is_polar": false, "nearest_neighbours_Å": {"La–Y": 3.66, "Ca–Ca": 3.73}, "neighbours": {"Ca": "8 Ca (4 at 3.73 and 4 at 4.04 Å) and 4 Y at 3.88 Å [cuboctahedron]", "La": "4 Y at 3.66 Å and 8 La (4 at 3.73 and 4 at 3.79 Å) [cuboctahedron]", "Y": "4 La at 3.66 Å, 4 Y at 3.73 Å and 4 Ca at 3.88 Å [cuboctahedron]"}, "lowest_mixture_of_other_formulas": [{"formula": "Ca", "share_of_atoms": 0.333}, {"formula": "La", "share_of_atoms": 0.333}, {"formula": "Y", "share_of_atoms": 0.333}], "energy_above_that_mixture_meV_per_atom": 35}, "structure": {"origin_choice": 2, "cell": {"a": 3.729, "c": 16.54}, "sites": [["Ca", "2c", 0.25, 0.25, 0.0927], ["La", "2c", 0.25, 0.25, 0.4179], ["Y", "2c", 0.25, 0.25, 0.7355]], "relaxed_in": "r²SCAN", "before_relaxation": {"source": "a calculated one from the Alexandria database", "space_group": "P4/nmm", "origin_choice": 2, "cell": {"a": 3.746, "c": 15.88}, "sites": [["Ca", "2c", 0.25, 0.25, 0.092], ["La", "2c", 0.25, 0.25, 0.4142], ["Y", "2c", 0.25, 0.25, 0.7399]]}}, "notes_on_the_results": {"notes": ["Against the structure on which the magnetic orders were first compared, the lowest one's relaxation strains the crystal by up to 2.9%."]}, "run_times": {"relaxation_and_ground_state": ["The learned potential PET-MAD, first guess at the structure, which DFT may not use (6 atoms): 16 s on 4 vCPUs (AMD EPYC).", "r²SCAN single point, 6 runs: from 11 s (6 atoms, 256 k-points, light settings) to 79 s (6 atoms, 256 k-points, spin-polarised, light settings) on 4 vCPUs (Intel Xeon), summing to 3.5 min.", "r²SCAN single point, 2 runs (12 atoms, 128 k-points, spin-polarised, light settings): 19 to 30 s each on 16 vCPUs (Intel Xeon).", "r²SCAN relaxation, 5 runs (spin-polarised): from 22 s (6 atoms, 392 k-points, 3 steps) to 46 s (12 atoms, 98 k-points, 6 steps) on 16 vCPUs (Intel Xeon), summing to 2.6 min.", "r²SCAN single point with band energies (12 atoms, 196 k-points, bands at 90 k-points, spin-polarised): 53 s on 16 vCPUs (Intel Xeon).", "Together these used 84 vCPU-minutes."]}}